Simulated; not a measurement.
{"formula": "AgPtF6", "space_group": "C2/c", "property": "band gap", "method": {"name": "HSE06, without phonons or spin–orbit coupling, but for the values that name the coupling", "program": "dft", "known_error": "We have no test on such magnets, and in our tests on 44 magnetic insulators of 3d metals HSE06 missed the measured gap by 0.7 eV on average."}, "notes": ["Whether the gap is direct is judged in the zone of the magnetic cell, which is twice as large as the crystal's primitive cell and folds its bands.", "That is with the moments along c, and is only an estimate, since a magnet's band edges may be other states in the two methods.", "The remaining notes are on the crystal's structure and ground state.", "r²SCAN can choose the wrong magnetic order, or give one to a crystal that really has none."], "caution": "The crystal's structure or ground state is in some doubt; see the notes after the results.", "values": {"band_gap_eV": 1.56, "gap_type": "indirect", "least_direct_gap_eV": 1.62, "band_gap_with_spin_orbit_eV": 1.56, "sizes_of_the_largest_moments_within_atomic_spheres_μB": {"Ag": 0.63}}, "structure": {"cell": {"a": 4.937, "b": 8.84, "c": 9.95, "beta": 95.88}, "sites": [["Ag", "4e", 0, 0.3196, 0.25], ["Pt", "4a", 0, 0, 0], ["F", "8f", 0.1266, 0.1581, 0.8881], ["F", "8f", 0.1639, 0.1459, 0.3872], ["F", "8f", 0.1661, 0.4964, 0.88]], "relaxed_in": "r²SCAN", "starting_structure": "a calculated one from the Alexandria database"}, "ground_state": {"method": "r²SCAN", "program": "dft", "energy_above_hull_meV_per_atom": 8, "band_gap_eV": 0.2, "band_gap_with_spin_orbit_eV": 0.2, "magnetic_order": "antiferromagnetic", "kind_of_order_is_decided_in_this_method": false}, "notes_on_the_results": {"notes": ["Spin–orbit coupling doesn't change the gap in r²SCAN on this structure, and so is taken not to change HSE06's.", "The coupling changes the ground state's gap by at most a third, and on average narrows its direct gaps by under a third of the least one, so the bands are taken not to be inverted by it.", "The remaining notes are on the crystal's structure and ground state.", "The crystal's relaxation began in space group P-31c with 16 atoms in the primitive cell, and didn't keep that symmetry.", "The crystal lies 8 meV per atom above another structure of this formula, one built by analogy with a form of CuPtF₆, in space group P-1.", "The magnetic order is undecided, since the states that were compared may fill their orbitals differently.", "Against the structure on which the magnetic orders were first compared, the lowest one's relaxation strains the crystal by up to 6.1% and shifts atoms by up to 0.16 Å.", "The ground state's band edges weren't searched for again with spin–orbit coupling, so its gap with that may be too wide."]}, "run_times": {"this_property": ["HSE06 single point with band energies, 2 runs (32 atoms, 20 k-points, spin-polarised): 60 s (bands at 8 k-points) and 79 s (bands at 5 k-points) on 16 vCPUs (AMD EPYC)."]}}